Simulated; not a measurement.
{"formula": "TlTmSe2", "space_group": "R-3m", "property": "electronic permittivity and Born charges", "method": {"name": "HSE06 perturbation theory, with the ions held, on the structure from r²SCAN+rVV10", "program": "our DFT code", "known_error": "In our tests of HSE06 on 19 crystals without moments, the electronic permittivity was typically 2% from the measured one, and at worst 35% too low, but no tested crystal had 4f in the core."}, "notes": ["The indices and the reflectance, at normal incidence, hold well below the gap and above the vibrations, and the polarisability is by Clausius and Mossotti's relation. A single permittivity is a mean over directions, and the single index and the reflectance follow from the mean electronic permittivity. The principal indices are listed lowest first, and the birefringence is their spread.", "Tensors have x along a and y in the plane of a and b, and a Born tensor is that of the atom at its site's listed position, with a row for each direction of the field.", "The structure's stability wasn't tested in HSE06.", "The values leave out spin–orbit coupling.", "The remaining notes are on the crystal's structure and ground state.", "Tm is calculated as trivalent, with its 4f electrons held in the core, so their moment and levels are left out. Its PAW file is pslibrary's, regenerated with an added f projector that was set by agreement with VASP.", "Tm's empty 4f level may really lie below the conduction band, and narrow the gap.", "The gap in r²SCAN+rVV10 is typically 20 to 30% too narrow, by our tests.", "With spin–orbit coupling a gap in r²SCAN+rVV10 is usually too narrow, so it needn't be nearer the real one than the gap without.", "The ground state's values with spin–orbit coupling are our DFT code's without it, plus the changes that VASP finds in r²SCAN, since our DFT code can't add it with our PAW files that hold 4f electrons in the core."], "caution": "Some of these results are doubtful; see the notes after them.", "values": {"electronic_permittivity": 7.25, "refractive_index": 2.69, "principal_refractive_indices": [2.638, 2.638, 2.8], "birefringence": 0.162, "reflectance_below_the_gap": 0.21, "electronic_polarisability_Å3_per_formula_unit": 17.9, "electronic_permittivity_tensor": [[6.96, 0, 0], [0, 6.96, 0], [0, 0, 7.84]], "born_charges_e": [{"site": "Tl", "mean": 2.19, "tensor": [[1.67, 0, 0], [0, 1.67, 0], [0, 0, 3.23]]}, {"site": "Tm", "mean": 3.67, "tensor": [[4.12, 0, 0], [0, 4.12, 0], [0, 0, 2.76]]}, {"site": "Se", "mean": -2.93, "tensor": [[-2.9, 0, 0], [0, -2.9, 0], [0, 0, -2.99]]}]}, "structure": {"cell": {"a": 4.073, "c": 23.109}, "sites": [["Tl", "3a", 0, 0, 0], ["Tm", "3b", 0, 0, 0.5], ["Se", "6c", 0, 0, 0.2342]], "relaxed_in": "r²SCAN+rVV10", "starting_structure": "a calculated one from the Materials Project"}, "ground_state": {"method": "r²SCAN+rVV10", "program": "our DFT code", "energy_above_hull_meV_per_atom": 0, "magnetic_order_without_4f_moments": "none"}, "notes_on_the_results": {"notes": ["The field's first k-mesh was too coarse, so HSE06's response is from a finer one.", "Where the gap without exact exchange is narrow or closed, as it is here, HSE06's electronic permittivity can be far off.", "The remaining notes are on the crystal's structure and ground state.", "The ground state's band edges weren't searched for again with spin–orbit coupling, so its gap with that may be too wide."]}, "run_times": {"this_property": ["Our DFT code, HSE06 single point (4 atoms, 49 k-points): 19 s on 16 vCPUs (AMD EPYC).", "Our DFT code, HSE06 DFPT permittivity and Born charges with their ground state (4 atoms, 49 k-points): 5.3 min on 16 vCPUs (AMD EPYC).", "Our DFT code, HSE06 DFPT permittivity and Born charges with their ground state (4 atoms, 196 k-points, 256-point k-mesh for the field's response in a reduced basis, 2,376-point k-mesh for the sum of the electric susceptibility, 3×3×3 k-mesh for the exact exchange in that response): 7.5 min on 32 vCPUs (AMD EPYC).", "Our DFT code, r²SCAN DFPT permittivity and Born charges with their ground state, 2 runs (4 atoms): 36 s (49 k-points) and 4.4 min (196 k-points, 256-point k-mesh for the field's response in a reduced basis, 2,376-point k-mesh for the sum of the electric susceptibility) on 4 vCPUs (AMD EPYC).", "Together these used 5.9 vCPU-hours."]}}